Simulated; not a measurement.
{"material": "ScCo on diamond(111)", "family": "contacts to diamond", "design": {"semiconductor": "diamond", "face": "(111)", "contact": "ScCo", "termination": null}, "name": "ScCo on diamond(111)", "semiconductor": "diamond", "semiconductor_face": "(111)", "contact": "ScCo", "contact_structure": "relaxed from COD 1523971", "contact_space_group": "Pm-3m", "spin": "none, so any magnetic order is left out", "terminating_element": null, "segregated_element": null, "method": "Periodic cells of alternating semiconductor and contact, each with two interfaces and its own orientation of the contact, which takes the strain. The learned potential PET-MAD chose each cell's endings and arrangement. Our DFT code then relaxed all but the semiconductor's middle in r²SCAN (PAW, 480 eV). A barrier joins r²SCAN's Fermi level to the bulk's HSE06 band edges through the electrostatic potential in that middle, with spin–orbit coupling in the valence edge. It and the interface energy are means of the cell's two interfaces. The interface energy is against the bulk semiconductor and the strained contact, whose strain energy is the learned potential's, at the chemical potentials given, which are in the middle of any range that is left free, and against the pure element for any added atoms. That with no reservoir has each cell at the potentials that favour it least, of those that the two crystals allow. A relaxation has settled once its forces are under 0.12 eV/Å and the next step promises under 0.03 eV, or once they are under 0.35 eV/Å and two steps have gained under 0.03 eV.", "check_against_measurements": {"summary": "This method failed its comparison with measurements on such contacts. Against published hole barriers of 38 contacts on bare or terminated diamond, it was 0.62 eV off (root mean square), and 0.31 eV too high on average. The difference between two contacts or terminations was 0.66 eV off, which ties with the 0.67 eV of predicting none. Compounds and interface energies are unchecked. That comparison came before terminated faces were made to keep their order, and a rerun of most of those cases was no better. The calculated gap is 5.30 eV, against a measured 5.47 (as quoted by Baumann and Nemanich, Journal of Applied Physics 83, 2072, 1998). So these values are this method's, and aren't known to be a real contact's.", "properties": {}}, "notes": ["every interface is clean and at 0 K; the search lets the outer 3 to 4 Å of each crystal mix, which for a reactive metal can take up most or all of the contact, as that may be only 11 Å thick", "the search is short and can miss the lowest arrangement, and the barriers have no image lowering or band bending", "the k-mesh is shifted to leave out the zone's centre, so states at a band's very edge aren't sampled; a negative barrier means that the Fermi level lies in the band, and its size is rough", "VASP supplied the band edges' small steps from the k-mesh to the true extrema, and the spin–orbit shift"], "caution": "Some of these results are doubtful; see the notes after them.", "electron_barrier_eV": 3.93, "hole_barrier_eV": 1.37, "hse06_band_gap_eV": 5.3, "interface_energy_J_per_m2": 2.17, "interface_energy_with_no_reservoir_J_per_m2": 2.44, "values_are": "means over the cells", "cells_without_a_result": 0, "barrier_standard_error_eV": 0.1, "barrier_standard_error_is": "from the 0.14 eV by which such a contact's cells usually scatter", "chemical_potentials_against_the_elements_eV": {"C": 0.0, "Sc": -0.32, "Co": -0.32}, "cells": [{"contact_face": "(100)", "contact_strains_percent": [2.1, -1.8], "area_angstrom2": 49.4, "formula": "C164Co20Sc25", "electron_barrier_eV": 3.96, "hole_barrier_eV": 1.33, "interface_energy_J_per_m2": 2.22, "k_mesh": [6, 2, 1], "largest_force_eV_per_angstrom": 0.308, "relaxation_settled": true, "thickest_mixed_layer_angstrom": 1.6, "contact_atoms": 45, "contact_atoms_over_3.6_angstrom_from_the_semiconductors": 25, "structure_from_the_learned_potential": {"lattice_angstrom": [[0.0, 4.361, 0.0], [-11.33, -2.18, 0.0], [5.202, 0.046, 33.462]], "species": ["Sc", "Sc", "Sc", "Sc", "Sc", "Co", "Co", "Co", "Co", "Co", "C", "Sc", "Sc", "Sc", "Sc", "Sc", "C", "C", "C", "C", "C", "C", "C", "C", "C", "C", "C", "C", "C", "C", "C", "C", "C", "C", "C", "C", "C", "C", "C", "C", "C", "C", "C", "C", "C", "C", "C", "C", "C", "C", "C", "C", "C", "C", "C", "C", "C", "C", "C", "C", "C", "C", "C", "C", "C", "C", "C", "C", "C", "C", "C", "C", "C", "C", "C", "C", "C", "C", "C", "C", "C", "C", "C", "C", "C", "C", "C", "C", "C", "C", "C", "C", "C", "C", "C", "C", "C", "C", "C", "C", "C", "C", "C", "C", "C", "C", "C", "C", "C", "C", "C", "C", "C", "C", "C", "C", "C", "C", "C", "C", "C", "C", "C", "C", "C", "C", "C", "C", "C", "C", "C", "C", "C", "C", "C", "C", "C", "C", "C", "C", "C", "C", "C", "C", "C", "C", "C", "C", "C", "C", "C", "C", "C", "C", "C", "C", "C", "C", "C", "C", "C", "C", "C", "C", "C", "C", "C", "C", "C", "C", "C", "C", "C", "C", "C", "C", "C", "C", "Sc", "Sc", "Sc", "Sc", "Sc", "C", "Co", "Co", "Co", "Co", "Co", "Sc", "Sc", "Sc", "Sc", "Sc", "Co", "Co", "Co", "Co", "Co", "Sc", "Sc", "Sc", "Sc", "Sc", "Co", "Co", "Co", "Co", "Co"], "cartesian_positions_angstrom": [[-1.712, 3.96, -13.644], [-4.067, 1.778, -13.634], [-10.747, -0.392, -13.647], [-6.353, -0.41, -13.642], [-8.549, 1.78, -13.594], [-4.193, -0.429, -12.118], [-1.566, 1.817, -12.12], [-10.793, 1.788, -12.121], [-6.313, 1.781, -12.114], [-8.558, -0.392, -12.102], [-2.88, 0.698, -11.911], [-10.805, -0.432, -10.39], [-6.336, -0.488, -10.387], [-8.581, 1.879, -10.325], [-1.602, 3.869, -10.346], [-4.047, 1.899, -10.271], [-10.042, -1.466, -8.484], [-7.545, 2.911, -8.488], [-1.233, 0.74, -8.489], [-2.548, 2.891, -8.489], [-6.3, 0.731, -8.466], [-5.058, 2.916, -8.476], [-0.029, 2.922, -8.492], [-3.768, 0.705, -8.447], [-8.837, 0.701, -8.456], [-1.27, 3.632, -7.998], [-7.559, 1.449, -8.009], [-10.086, 1.453, -8.001], [-3.79, 3.632, -7.992], [-11.319, -0.727, -8.009], [-5.043, 1.447, -7.997], [-2.508, 1.443, -7.999], [-6.301, -0.733, -7.987], [-8.8, -0.731, -7.995], [-1.261, 3.637, -6.421], [-3.782, 3.631, -6.411], [-11.324, -0.724, -6.425], [-7.565, 1.455, -6.417], [-2.509, 1.45, -6.41], [-5.031, 1.459, -6.406], [-6.302, -0.725, -6.408], [-10.076, 1.448, -6.412], [-8.81, -0.732, -6.418], [-5.041, 0.002, -5.908], [-11.33, 2.184, -5.916], [-7.562, 0.002, -5.906], [-1.255, 2.184, -5.915], [-3.77, 2.181, -5.906], [-8.819, 2.181, -5.912], [-2.52, -0.006, -5.91], [-6.302, 2.176, -5.912], [-10.068, -0.006, -5.913], [-5.034, -0.001, -4.363], [-7.555, 0.0, -4.362], [-8.81, 2.184, -4.37], [-3.779, 2.178, -4.362], [-2.515, -0.005, -4.364], [-11.334, 2.18, -4.366], [-1.257, 2.186, -4.369], [-10.074, -0.001, -4.367], [-6.293, 2.179, -4.361], [-5.035, 2.908, -3.85], [-2.52, 2.902, -3.854], [-3.773, 0.725, -3.855], [0.0, 2.908, -3.851], [-1.262, 0.731, -3.855], [-8.815, 0.73, -3.857], [-10.071, -1.456, -3.856], [-6.294, 0.722, -3.853], [-7.552, -1.453, -3.851], [-5.036, 2.907, -2.313], [-2.518, 2.907, -2.313], [-3.777, 0.727, -2.313], [0.0, 2.907, -2.313], [-1.259, 0.727, -2.313], [-8.812, 0.727, -2.313], [-10.071, -1.454, -2.313], [-6.294, 0.727, -2.313], [-7.553, -1.454, -2.313], [-3.777, -0.727, -1.799], [-1.259, 3.634, -1.799], [-2.518, 1.454, -1.799], [-10.071, 1.454, -1.799], [0.0, 1.454, -1.799], [-7.553, 1.454, -1.799], [-8.812, -0.727, -1.799], [-5.036, 1.454, -1.799], [-6.294, -0.727, -1.799], [-3.777, -0.727, -0.257], [-1.259, 3.634, -0.257], [-2.518, 1.454, -0.257], [-10.071, 1.454, -0.257], [0.0, 1.454, -0.257], [-7.553, 1.454, -0.257], [-8.812, -0.727, -0.257], [-5.036, 1.454, -0.257], [-6.294, -0.727, -0.257], [-2.518, 0.0, 0.257], [0.0, 4.361, 0.257], [-1.259, 2.18, 0.257], [-8.812, 2.18, 0.257], [-10.071, 0.0, 0.257], [-6.294, 2.18, 0.257], [-7.553, 0.0, 0.257], [-3.777, 2.18, 0.257], [-5.036, 0.0, 0.257], [-2.518, 0.0, 1.799], [0.0, 4.361, 1.799], [-1.259, 2.18, 1.799], [-8.812, 2.18, 1.799], [-10.071, 0.0, 1.799], [-6.294, 2.18, 1.799], [-7.553, 0.0, 1.799], [-3.777, 2.18, 1.799], [-5.036, 0.0, 1.799], [-1.259, 0.727, 2.313], [-10.071, -1.454, 2.313], [0.0, 2.907, 2.313], [-7.553, -1.454, 2.313], [-8.812, 0.727, 2.313], [-5.036, 2.907, 2.313], [-6.294, 0.727, 2.313], [-2.518, 2.907, 2.313], [-3.777, 0.727, 2.313], [-1.262, 0.73, 3.852], [-10.072, -1.456, 3.85], [-0.0, 2.909, 3.853], [-7.554, -1.452, 3.852], [-8.81, 0.725, 3.854], [-5.036, 2.903, 3.854], [-6.294, 0.724, 3.853], [-2.518, 2.908, 3.856], [-3.778, 0.723, 3.855], [-1.259, 3.638, 4.368], [-6.294, -0.73, 4.371], [0.001, 1.453, 4.366], [-7.552, 1.456, 4.364], [-2.521, 1.454, 4.37], [-10.068, 1.453, 4.369], [-8.814, -0.73, 4.368], [-5.036, 1.45, 4.373], [-3.78, -0.73, 4.372], [-10.073, 1.453, 5.916], [-6.299, -0.723, 5.916], [-1.262, 3.633, 5.912], [0.001, 1.448, 5.911], [-7.548, 1.455, 5.907], [-8.817, -0.73, 5.913], [-5.04, 1.448, 5.922], [-2.516, 1.457, 5.917], [-3.778, 3.627, 5.921], [-7.563, 0.007, 6.412], [-10.073, 0.0, 6.419], [-8.806, 2.176, 6.412], [-1.252, 2.183, 6.415], [-0.005, -0.006, 6.419], [-6.293, 2.185, 6.421], [-2.52, 0.0, 6.417], [-5.039, -0.008, 6.429], [-3.777, 2.173, 6.428], [-10.074, 0.007, 7.989], [-7.563, 0.005, 7.988], [-1.256, 2.18, 7.991], [-3.777, 2.182, 8.008], [-8.813, 2.186, 8.005], [-6.288, 2.184, 8.004], [-2.53, -0.0, 8.004], [-5.043, 0.003, 8.014], [-11.326, -2.175, 8.009], [-7.539, -1.428, 8.454], [-1.269, 0.747, 8.448], [-10.068, -1.457, 8.466], [-8.824, 0.722, 8.479], [-2.507, 2.907, 8.489], [-6.323, 0.738, 8.49], [-11.324, 0.721, 8.492], [-5.019, 2.895, 8.495], [-3.797, 0.714, 8.49], [-1.178, 3.887, 10.271], [-7.773, 1.747, 10.337], [-10.048, -0.225, 10.352], [-5.551, -0.295, 10.405], [-3.466, 1.924, 10.409], [-11.288, -1.458, 11.898], [-9.955, 1.796, 12.108], [-1.273, 1.849, 12.11], [-5.606, 1.834, 12.118], [-7.835, -0.356, 12.118], [-3.387, -0.339, 12.129], [-5.616, -0.351, 13.628], [-1.126, 4.003, 13.628], [-10.103, -0.359, 13.637], [-7.813, 1.819, 13.639], [-3.414, 1.837, 13.66], [-1.096, 1.831, 15.182], [-10.127, 1.813, 15.187], [-5.618, 1.829, 15.223], [-3.358, -0.348, 15.212], [-7.873, -0.36, 15.217], [-1.084, 4.004, 16.719], [-10.148, -0.359, 16.732], [-5.614, -0.351, 16.731], [-3.349, 1.829, 16.751], [-7.881, 1.824, 16.738], [-1.093, 1.819, 18.248], [-10.167, 1.814, 18.269], [-5.601, 1.831, 18.258], [-3.344, -0.354, 18.249], [-7.866, -0.348, 18.278]]}, "structure_relaxed_in_r2scan": {"lattice_angstrom": [[0.0, 4.361, 0.0], [-11.33, -2.18, 0.0], [5.13, 0.033, 33.346]], "species": ["Sc", "Sc", "Sc", "Sc", "Sc", "Co", "Co", "Co", "Co", "Co", "C", "Sc", "Sc", "Sc", "Sc", "Sc", "C", "C", "C", "C", "C", "C", "C", "C", "C", "C", "C", "C", "C", "C", "C", "C", "C", "C", "C", "C", "C", "C", "C", "C", "C", "C", "C", "C", "C", "C", "C", "C", "C", "C", "C", "C", "C", "C", "C", "C", "C", "C", "C", "C", "C", "C", "C", "C", "C", "C", "C", "C", "C", "C", "C", "C", "C", "C", "C", "C", "C", "C", "C", "C", "C", "C", "C", "C", "C", "C", "C", "C", "C", "C", "C", "C", "C", "C", "C", "C", "C", "C", "C", "C", "C", "C", "C", "C", "C", "C", "C", "C", "C", "C", "C", "C", "C", "C", "C", "C", "C", "C", "C", "C", "C", "C", "C", "C", "C", "C", "C", "C", "C", "C", "C", "C", "C", "C", "C", "C", "C", "C", "C", "C", "C", "C", "C", "C", "C", "C", "C", "C", "C", "C", "C", "C", "C", "C", "C", "C", "C", "C", "C", "C", "C", "C", "C", "C", "C", "C", "C", "C", "C", "C", "C", "C", "C", "C", "C", "C", "C", "C", "Sc", "Sc", "Sc", "Sc", "Sc", "C", "Co", "Co", "Co", "Co", "Co", "Sc", "Sc", "Sc", "Sc", "Sc", "Co", "Co", "Co", "Co", "Co", "Sc", "Sc", "Sc", "Sc", "Sc", "Co", "Co", "Co", "Co", "Co"], "cartesian_positions_angstrom": [[-1.639, 3.967, -13.593], [-4.013, 1.782, -13.569], [-10.677, -0.383, -13.567], [-6.292, -0.409, -13.566], [-8.482, 1.791, -13.521], [-4.124, -0.418, -12.075], [-1.502, 1.817, -12.1], [-10.714, 1.792, -12.071], [-6.256, 1.77, -12.049], [-8.488, -0.376, -12.038], [-2.809, 0.698, -11.854], [-10.71, -0.397, -10.345], [-6.282, -0.491, -10.363], [-8.518, 1.881, -10.322], [-1.536, 3.876, -10.319], [-3.939, 1.91, -10.234], [-10.026, -1.48, -8.472], [-7.538, 2.909, -8.476], [-1.217, 0.741, -8.462], [-2.525, 2.896, -8.489], [-6.29, 0.744, -8.452], [-5.035, 2.916, -8.471], [0.002, 2.92, -8.468], [-3.757, 0.697, -8.439], [-8.823, 0.688, -8.461], [-1.247, 3.631, -7.996], [-7.548, 1.446, -8.011], [-10.064, 1.446, -8.0], [-3.771, 3.626, -7.996], [-11.301, -0.731, -8.005], [-5.033, 1.451, -8.004], [-2.494, 1.449, -8.004], [-6.288, -0.726, -8.005], [-8.794, -0.738, -7.989], [-1.258, 3.639, -6.419], [-3.775, 3.629, -6.419], [-11.307, -0.725, -6.416], [-7.553, 1.449, -6.414], [-2.503, 1.452, -6.423], [-5.021, 1.459, -6.416], [-6.286, -0.727, -6.424], [-10.058, 1.446, -6.41], [-8.798, -0.732, -6.411], [-5.03, 0.001, -5.925], [-11.316, 2.177, -5.92], [-7.542, -0.006, -5.918], [-1.247, 2.182, -5.92], [-3.762, 2.18, -5.916], [-8.804, 2.18, -5.912], [-2.518, -0.001, -5.919], [-6.288, 2.181, -5.928], [-10.054, -0.004, -5.909], [-5.034, -0.0, -4.372], [-7.546, -0.002, -4.364], [-8.81, 2.18, -4.363], [-3.774, 2.179, -4.369], [-2.51, -0.003, -4.371], [-11.332, 2.178, -4.363], [-1.253, 2.179, -4.363], [-10.065, -0.002, -4.361], [-6.291, 2.178, -4.371], [-5.032, 2.907, -3.857], [-2.516, 2.907, -3.856], [-3.77, 0.723, -3.86], [0.006, 2.904, -3.855], [-1.257, 0.726, -3.854], [-8.806, 0.727, -3.856], [-10.071, -1.456, -3.857], [-6.29, 0.726, -3.855], [-7.549, -1.457, -3.857], [-5.036, 2.907, -2.313], [-2.518, 2.907, -2.313], [-3.777, 0.727, -2.313], [0.0, 2.907, -2.313], [-1.259, 0.727, -2.313], [-8.812, 0.727, -2.313], [-10.071, -1.454, -2.313], [-6.294, 0.727, -2.313], [-7.553, -1.454, -2.313], [-3.777, -0.727, -1.799], [-1.259, 3.634, -1.799], [-2.518, 1.454, -1.799], [-10.071, 1.454, -1.799], [0.0, 1.454, -1.799], [-7.553, 1.454, -1.799], [-8.812, -0.727, -1.799], [-5.036, 1.454, -1.799], [-6.294, -0.727, -1.799], [-3.777, -0.727, -0.257], [-1.259, 3.634, -0.257], [-2.518, 1.454, -0.257], [-10.071, 1.454, -0.257], [0.0, 1.454, -0.257], [-7.553, 1.454, -0.257], [-8.812, -0.727, -0.257], [-5.036, 1.454, -0.257], [-6.294, -0.727, -0.257], [-2.518, 0.0, 0.257], [0.0, 4.361, 0.257], [-1.259, 2.18, 0.257], [-8.812, 2.18, 0.257], [-10.071, 0.0, 0.257], [-6.294, 2.18, 0.257], [-7.553, 0.0, 0.257], [-3.777, 2.18, 0.257], [-5.036, 0.0, 0.257], [-2.518, 0.0, 1.799], [0.0, 4.361, 1.799], [-1.259, 2.18, 1.799], [-8.812, 2.18, 1.799], [-10.071, 0.0, 1.799], [-6.294, 2.18, 1.799], [-7.553, 0.0, 1.799], [-3.777, 2.18, 1.799], [-5.036, 0.0, 1.799], [-1.259, 0.727, 2.313], [-10.071, -1.454, 2.313], [0.0, 2.907, 2.313], [-7.553, -1.454, 2.313], [-8.812, 0.727, 2.313], [-5.036, 2.907, 2.313], [-6.294, 0.727, 2.313], [-2.518, 2.907, 2.313], [-3.777, 0.727, 2.313], [-1.261, 0.73, 3.859], [-10.074, -1.454, 3.854], [0.001, 2.908, 3.856], [-7.554, -1.453, 3.857], [-8.812, 0.725, 3.855], [-5.037, 2.904, 3.854], [-6.292, 0.726, 3.858], [-2.52, 2.908, 3.857], [-3.776, 0.726, 3.855], [-1.259, 3.635, 4.366], [-6.292, -0.729, 4.366], [0.001, 1.455, 4.365], [-7.554, 1.453, 4.364], [-2.522, 1.456, 4.368], [-10.069, 1.455, 4.367], [-8.818, -0.729, 4.366], [-5.031, 1.452, 4.367], [-3.782, -0.728, 4.367], [-10.073, 1.457, 5.922], [-6.298, -0.722, 5.915], [-1.263, 3.636, 5.914], [0.001, 1.458, 5.916], [-7.546, 1.458, 5.915], [-8.814, -0.726, 5.919], [-5.038, 1.451, 5.923], [-2.517, 1.459, 5.92], [-3.774, 3.637, 5.925], [-7.557, 0.006, 6.408], [-10.072, 0.005, 6.42], [-8.803, 2.178, 6.414], [-1.256, 2.187, 6.415], [-0.007, 0.002, 6.416], [-6.291, 2.187, 6.412], [-2.517, 0.005, 6.418], [-5.044, -0.004, 6.42], [-3.775, 2.178, 6.419], [-10.074, 0.012, 7.988], [-7.561, 0.012, 7.99], [-1.262, 2.192, 7.996], [-3.777, 2.178, 8.005], [-8.81, 2.192, 8.011], [-6.284, 2.186, 8.0], [-2.532, 0.002, 8.007], [-5.046, 0.001, 8.009], [-11.332, -2.168, 8.002], [-7.532, -1.418, 8.438], [-1.278, 0.764, 8.452], [-10.064, -1.457, 8.447], [-8.815, 0.728, 8.468], [-2.512, 2.913, 8.479], [-6.324, 0.748, 8.476], [-11.334, 0.734, 8.484], [-5.02, 2.892, 8.473], [-3.798, 0.707, 8.457], [-1.196, 3.88, 10.245], [-7.795, 1.734, 10.296], [-10.112, -0.228, 10.303], [-5.597, -0.322, 10.362], [-3.495, 1.915, 10.359], [-11.306, -1.461, 11.844], [-9.978, 1.806, 12.09], [-1.3, 1.827, 12.07], [-5.63, 1.826, 12.063], [-7.858, -0.382, 12.041], [-3.405, -0.345, 12.066], [-5.633, -0.359, 13.538], [-1.152, 3.991, 13.567], [-10.114, -0.363, 13.573], [-7.825, 1.807, 13.55], [-3.438, 1.83, 13.572], [-1.124, 1.825, 15.129], [-10.129, 1.812, 15.13], [-5.631, 1.822, 15.158], [-3.377, -0.354, 15.152], [-7.879, -0.367, 15.151], [-1.087, 4.0, 16.668], [-10.157, -0.357, 16.676], [-5.626, -0.36, 16.674], [-3.356, 1.82, 16.684], [-7.895, 1.822, 16.67], [-1.106, 1.811, 18.196], [-10.188, 1.812, 18.216], [-5.604, 1.825, 18.201], [-3.354, -0.358, 18.198], [-7.864, -0.35, 18.218]]}}, {"contact_face": "(100)", "contact_strains_percent": [-1.8, -5.5], "area_angstrom2": 27.4, "formula": "C90Co9Sc12", "electron_barrier_eV": 3.9, "hole_barrier_eV": 1.4, "interface_energy_J_per_m2": 2.12, "k_mesh": [6, 4, 1], "largest_force_eV_per_angstrom": 0.241, "relaxation_settled": true, "thickest_mixed_layer_angstrom": 0.0, "contact_atoms": 21, "contact_atoms_over_3.6_angstrom_from_the_semiconductors": 15, "structure_from_the_learned_potential": {"lattice_angstrom": [[0.0, 4.361, 0.0], [-6.294, -2.18, 0.0], [0.832, 2.281, 30.474]], "species": ["Co", "Co", "Co", "Sc", "Sc", "Sc", "C", "C", "C", "C", "C", "C", "C", "C", "C", "C", "C", "C", "C", "C", "C", "C", "C", "C", "C", "C", "C", "C", "C", "C", "C", "C", "C", "C", "C", "C", "C", "C", "C", "C", "C", "C", "C", "C", "C", "C", "C", "C", "C", "C", "C", "C", "C", "C", "C", "C", "C", "C", "C", "C", "C", "C", "C", "C", "C", "C", "C", "C", "C", "C", "C", "C", "C", "C", "C", "C", "C", "C", "C", "C", "C", "C", "C", "C", "C", "C", "C", "C", "C", "C", "C", "C", "C", "C", "C", "C", "Sc", "Sc", "Sc", "Co", "Co", "Co", "Sc", "Sc", "Sc", "Co", "Co", "Co", "Sc", "Sc", "Sc"], "cartesian_positions_angstrom": [[-3.766, -0.412, -12.088], [-1.671, 1.758, -12.092], [-5.861, 1.757, -12.091], [-1.613, -0.483, -10.388], [-5.914, -0.483, -10.389], [-3.762, 1.865, -10.331], [-1.228, 0.735, -8.491], [-2.522, 2.896, -8.479], [-0.004, 2.913, -8.49], [-5.008, -1.466, -8.482], [-3.763, 0.688, -8.45], [-2.499, 1.444, -8.001], [0.016, 1.443, -7.996], [-1.246, 3.625, -7.998], [-5.026, 1.445, -8.004], [-3.766, -0.74, -7.979], [-1.249, 3.638, -6.42], [-2.505, 1.453, -6.416], [-6.279, -0.726, -6.418], [-5.024, 1.451, -6.417], [-3.766, -0.739, -6.408], [0.012, 4.362, -5.917], [-1.247, 2.183, -5.915], [-3.764, 2.17, -5.907], [-2.508, 0.001, -5.912], [-5.022, -0.003, -5.908], [-1.249, 2.178, -4.367], [-2.511, -0.005, -4.366], [-6.292, -2.182, -4.368], [-3.769, 2.175, -4.365], [-5.031, -0.002, -4.366], [-5.03, -1.457, -3.852], [-2.508, 2.903, -3.855], [-3.772, 0.721, -3.853], [0.008, 2.903, -3.856], [-1.256, 0.726, -3.855], [-5.036, -1.454, -2.313], [-2.518, 2.907, -2.313], [-3.777, 0.727, -2.313], [0.0, 2.907, -2.313], [-1.259, 0.727, -2.313], [-3.777, -0.727, -1.799], [-1.259, 3.634, -1.799], [-2.518, 1.454, -1.799], [-5.036, 1.454, -1.799], [0.0, 1.454, -1.799], [-3.777, -0.727, -0.257], [-1.259, 3.634, -0.257], [-2.518, 1.454, -0.257], [-5.036, 1.454, -0.257], [0.0, 1.454, -0.257], [-2.518, 0.0, 0.257], [0.0, 4.361, 0.257], [-1.259, 2.18, 0.257], [-3.777, 2.18, 0.257], [-5.036, 0.0, 0.257], [-2.518, 0.0, 1.799], [0.0, 4.361, 1.799], [-1.259, 2.18, 1.799], [-3.777, 2.18, 1.799], [-5.036, 0.0, 1.799], [-1.259, 0.727, 2.313], [-5.036, -1.454, 2.313], [0.0, 2.907, 2.313], [-2.518, 2.907, 2.313], [-3.777, 0.727, 2.313], [-1.261, 0.728, 3.854], [-5.039, -1.448, 3.855], [-0.003, 2.91, 3.855], [-2.519, 2.908, 3.856], [-3.776, 0.728, 3.854], [-5.036, 1.458, 4.362], [-2.518, 1.454, 4.369], [-0.005, 1.456, 4.37], [-3.776, -0.726, 4.369], [-1.26, 3.636, 4.369], [-5.039, 1.456, 5.906], [-2.517, 1.447, 5.916], [-3.78, -0.732, 5.912], [-0.0, 1.452, 5.912], [-1.26, 3.63, 5.919], [-5.038, 0.004, 6.406], [-2.524, -0.007, 6.422], [-0.003, -0.001, 6.422], [-1.255, 2.174, 6.424], [-3.775, 2.175, 6.42], [-5.036, 0.006, 7.973], [-1.257, 2.181, 8.002], [-2.518, 0.005, 8.0], [-3.773, 2.185, 8.005], [-0.002, 0.003, 8.008], [-5.034, -1.421, 8.453], [-1.274, 0.712, 8.491], [-3.791, 0.73, 8.481], [-6.279, 0.729, 8.483], [-2.5, 2.896, 8.488], [-5.027, 1.764, 10.343], [-0.882, 1.926, 10.402], [-2.88, -0.253, 10.4], [-5.029, -0.328, 12.095], [-2.935, 1.863, 12.098], [-0.831, 4.044, 12.1], [-5.029, 1.859, 13.644], [-2.932, -0.32, 13.662], [-0.832, 1.86, 13.658], [-0.834, 4.04, 15.242], [-5.029, -0.321, 15.244], [-2.934, 1.86, 15.24], [-0.836, 1.859, 16.827], [-5.029, 1.859, 16.824], [-2.932, -0.32, 16.841]]}, "structure_relaxed_in_r2scan": {"lattice_angstrom": [[0.0, 4.361, 0.0], [-6.294, -2.18, 0.0], [0.855, 2.246, 30.35]], "species": ["Co", "Co", "Co", "Sc", "Sc", "Sc", "C", "C", "C", "C", "C", "C", "C", "C", "C", "C", "C", "C", "C", "C", "C", "C", "C", "C", "C", "C", "C", "C", "C", "C", "C", "C", "C", "C", "C", "C", "C", "C", "C", "C", "C", "C", "C", "C", "C", "C", "C", "C", "C", "C", "C", "C", "C", "C", "C", "C", "C", "C", "C", "C", "C", "C", "C", "C", "C", "C", "C", "C", "C", "C", "C", "C", "C", "C", "C", "C", "C", "C", "C", "C", "C", "C", "C", "C", "C", "C", "C", "C", "C", "C", "C", "C", "C", "C", "C", "C", "Sc", "Sc", "Sc", "Co", "Co", "Co", "Sc", "Sc", "Sc", "Co", "Co", "Co", "Sc", "Sc", "Sc"], "cartesian_positions_angstrom": [[-3.787, -0.38, -12.02], [-1.692, 1.778, -12.045], [-5.874, 1.779, -12.041], [-1.641, -0.457, -10.365], [-5.933, -0.462, -10.359], [-3.78, 1.9, -10.299], [-1.248, 0.735, -8.462], [-2.538, 2.892, -8.463], [-0.019, 2.915, -8.461], [-5.024, -1.469, -8.463], [-3.781, 0.68, -8.438], [-2.517, 1.441, -8.002], [-0.003, 1.444, -7.992], [-1.264, 3.626, -7.994], [-5.046, 1.441, -8.004], [-3.782, -0.745, -7.974], [-1.262, 3.636, -6.412], [-2.517, 1.447, -6.409], [-6.286, -0.724, -6.41], [-5.031, 1.45, -6.413], [-3.774, -0.738, -6.404], [0.005, 4.36, -5.918], [-1.258, 2.18, -5.918], [-3.774, 2.173, -5.908], [-2.521, -0.006, -5.911], [-5.027, -0.002, -5.914], [-1.252, 2.179, -4.364], [-2.513, -0.004, -4.362], [-6.292, -2.177, -4.364], [-3.775, 2.175, -4.359], [-5.036, -0.001, -4.365], [-5.032, -1.454, -3.856], [-2.514, 2.902, -3.856], [-3.774, 0.721, -3.855], [0.004, 2.911, -3.856], [-1.257, 0.726, -3.855], [-5.036, -1.454, -2.313], [-2.518, 2.907, -2.313], [-3.777, 0.727, -2.313], [0.0, 2.907, -2.313], [-1.259, 0.727, -2.313], [-3.777, -0.727, -1.799], [-1.259, 3.634, -1.799], [-2.518, 1.454, -1.799], [-5.036, 1.454, -1.799], [0.0, 1.454, -1.799], [-3.777, -0.727, -0.257], [-1.259, 3.634, -0.257], [-2.518, 1.454, -0.257], [-5.036, 1.454, -0.257], [0.0, 1.454, -0.257], [-2.518, 0.0, 0.257], [0.0, 4.361, 0.257], [-1.259, 2.18, 0.257], [-3.777, 2.18, 0.257], [-5.036, 0.0, 0.257], [-2.518, 0.0, 1.799], [0.0, 4.361, 1.799], [-1.259, 2.18, 1.799], [-3.777, 2.18, 1.799], [-5.036, 0.0, 1.799], [-1.259, 0.727, 2.313], [-5.036, -1.454, 2.313], [0.0, 2.907, 2.313], [-2.518, 2.907, 2.313], [-3.777, 0.727, 2.313], [-1.261, 0.73, 3.855], [-5.034, -1.453, 3.856], [-0.006, 2.907, 3.857], [-2.522, 2.909, 3.856], [-3.779, 0.731, 3.857], [-5.041, 1.455, 4.367], [-2.519, 1.456, 4.37], [-0.002, 1.452, 4.367], [-3.777, -0.723, 4.37], [-1.264, 3.638, 4.366], [-5.038, 1.462, 5.916], [-2.522, 1.46, 5.926], [-3.778, -0.72, 5.918], [0.002, 1.461, 5.916], [-1.259, 3.636, 5.922], [-5.036, 0.01, 6.41], [-2.521, 0.004, 6.42], [-0.0, 0.009, 6.416], [-1.255, 2.181, 6.422], [-3.782, 2.19, 6.419], [-5.031, 0.015, 7.982], [-1.254, 2.184, 8.004], [-2.515, 0.004, 8.002], [-3.77, 2.188, 8.01], [0.0, 0.006, 8.009], [-5.033, -1.41, 8.447], [-1.268, 0.713, 8.47], [-3.788, 0.737, 8.471], [-6.275, 0.737, 8.472], [-2.502, 2.892, 8.469], [-5.029, 1.729, 10.307], [-0.873, 1.904, 10.373], [-2.875, -0.269, 10.368], [-5.022, -0.351, 12.03], [-2.935, 1.851, 12.05], [-0.822, 4.032, 12.054], [-5.026, 1.846, 13.565], [-2.928, -0.333, 13.585], [-0.828, 1.849, 13.584], [-0.83, 4.029, 15.18], [-5.023, -0.334, 15.18], [-2.931, 1.85, 15.181], [-0.832, 1.848, 16.775], [-5.026, 1.849, 16.775], [-2.928, -0.33, 16.795]]}}], "notes_on_the_results": {"notes": ["in 1 of its 2 cells the two crystals have mixed, so the interface isn't abrupt: the barrier there is that of the mixed layer found, and not of the contact's own crystal and face, and the interface energy includes the heat of that reaction, as far as this thin cell and short search let it go", "the search could add or remove atoms at the chemical potentials given, as if from a reservoir, and the interface energy includes what that gained; had the two crystals been their only source, with pure elements left over, the same cells would give 2.44 J/m², or less if those elements reacted in turn"]}, "run_times": ["structure search with the learned potential PET-MAD, 5 runs (111 to 234 atoms): 661 to 1,557 s each on 16 vCPUs (AMD EPYC, Intel Xeon).", "r²SCAN relaxation in our DFT code, 2 runs (111 to 209 atoms): 96 to 311 s each on 16 vCPUs (AMD EPYC).", "r²SCAN single point in our DFT code (209 atoms): 493 s on 16 vCPUs (AMD EPYC).", "r²SCAN single point in our DFT code (111 atoms): 38 s on 16 vCPUs (AMD EPYC)."]}